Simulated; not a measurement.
{"formula": "Sc4RuZnGa2", "space_group": "R-3m", "property": "relaxed structure and formation energy", "method": {"name": "r²SCAN", "program": "dft", "known_error": "On alloys and other crystals with few anions or none in our tests, it missed measured formation enthalpies by 0.05 eV per atom and volumes by 1.5% on average. Its competing phases and elements may have used any of our builds. Put on one zero, their energies agreed within 0.13 meV per atom in nine of ten, but about one magnetic run in fifty ended in another state."}, "notes": ["A learned potential took the relaxation's first steps, and DFT finished it. No distortion of lower symmetry was looked for, except any that an order of spins or orbitals brings, so the crystal may be unstable against one.", "The hull is built from a list of measured and predicted phases of these elements, in the same method. Most of those were relaxed by a learned potential and then loosely by DFT, which in a few left the potential's cell as it was.", "In our tests the cohesive energies of 22 transition metals missed by 0.4 eV per atom on average, and a compound carries its elements' errors in proportion.", "The states at the Fermi level are averaged over about 0.1 eV.", "A label such as Sc1 counts that element's sites, in the structure's order.", "Our list of phases has no other structure of this formula, so none was compared."], "values": {"formation_energy_eV_per_atom": -0.626, "energy_above_hull_meV_per_atom": 7, "cohesive_energy_eV_per_atom": 4.32, "band_gap_eV": 0.0, "states_at_fermi_level_per_eV_per_atom": 0.44, "unenhanced_sommerfeld_coefficient_mJ_per_K2_per_mol_of_atoms": 1.03, "density_g_per_cm3": 5.64, "volume_Å3_per_atom": 17.87, "magnetic_order": "none", "dimensions_of_bonding": 3, "is_polar": false, "nearest_neighbours_Å": {"Sc–Ru": 2.78, "Sc–Ga": 2.82, "Sc–Zn": 2.88}, "neighbours": {"Sc1": "1 Ru at 2.78 Å, 4 Ga (3 at 2.83 and 1 at 2.90 Å), 3 Zn at 2.88 Å and 6 Sc (3 at 3.28 and 3 at 3.37 Å)", "Sc2": "4 Ga (1 at 2.82 and 3 at 2.87 Å), 3 Ru at 2.84 Å, 1 Zn at 2.89 Å and 6 Sc (3 at 3.24 and 3 at 3.28 Å)", "Ru": "8 Sc (2 at 2.78 and 6 at 2.84 Å) and 6 Ga at 3.30 Å", "Zn": "8 Sc (6 at 2.88 and 2 at 2.89 Å) and 6 Ga at 3.29 Å", "Ga": "8 Sc at 2.82 to 2.90 Å, 3 Zn at 3.29 Å and 3 Ru at 3.30 Å"}, "lowest_mixture_of_other_formulas": [{"formula": "Sc2RuGa", "space_group": "P4/mmm", "share_of_atoms": 0.423, "formation_energy_eV_per_atom": -0.706, "structure_is_by_analogy": true}, {"formula": "Sc3Ga2", "space_group": "I4/mcm", "share_of_atoms": 0.24, "formation_energy_eV_per_atom": -0.643, "structure_is_from": "the Materials Project"}, {"formula": "Sc5RuZn4", "space_group": "P4/mmm", "share_of_atoms": 0.192, "formation_energy_eV_per_atom": -0.471, "structure_is_from": "OQMD"}, {"formula": "ScZnGa", "space_group": "P6_3mc", "share_of_atoms": 0.144, "formation_energy_eV_per_atom": -0.617, "structure_is_from": "our own calculations"}], "energy_above_that_mixture_meV_per_atom": 7}, "structure": {"cell": {"a": 4.662, "c": 22.783}, "sites": [["Sc", "6c", 0, 0, 0.1222], ["Sc", "6c", 0, 0, 0.373], ["Ru", "3a", 0, 0, 0], ["Zn", "3b", 0, 0, 0.5], ["Ga", "6c", 0, 0, 0.2494]], "relaxed_in": "r²SCAN", "before_relaxation": {"source": "a calculated one from the Alexandria database", "space_group": "R-3m", "cell": {"a": 4.685, "c": 22.922}, "sites": [["Sc", "6c", 0, 0, 0.1219], ["Sc", "6c", 0, 0, 0.3728], ["Ru", "3a", 0, 0, 0], ["Zn", "3b", 0, 0, 0.5], ["Ga", "6c", 0, 0, 0.2488]]}}, "notes_on_the_results": {"notes": ["The formation energy is relative to hcp Sc (ferromagnetic in r²SCAN, unlike the real metal; the moments lower that metal by about 40 meV per Sc atom), hcp Ru, hcp Zn and α-Ga.", "No lower state came from starting with parallel or opposed spins."]}, "run_times": {"relaxation_and_ground_state": ["The learned potential PET-MAD, first guess at the structure, which DFT may not use (8 atoms): 16 s on 4 vCPUs (AMD EPYC).", "r²SCAN single point, 9 runs: from 7 s (8 atoms, 256 k-points, light settings) to 28 s (16 atoms, 128 k-points, spin-polarised, light settings) on 4 vCPUs (AMD EPYC), summing to 2.5 min.", "r²SCAN single point, 2 runs (16 atoms, 128 k-points, spin-polarised, light settings): 13 to 15 s each on 16 vCPUs (AMD EPYC).", "r²SCAN relaxation (8 atoms, 256 k-points, 5 steps): 17 s on 4 vCPUs (AMD EPYC).", "r²SCAN single point with band energies (8 atoms, 338 k-points, bands at 154 k-points): 24 s on 4 vCPUs (AMD EPYC).", "Together these used 21 vCPU-minutes."]}}